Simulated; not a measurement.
{"formula": "TaRh9Sn2", "space_group": "P4/mmm", "property": "relaxed structure and formation energy", "method": {"name": "r²SCAN", "program": "dft", "known_error": "On alloys and other crystals with few anions or none in our tests, it missed measured formation enthalpies by 0.05 eV per atom and volumes by 1.5% on average. Its competing phases and elements may have used any of our builds. Put on one zero, their energies agreed within 0.13 meV per atom in nine of ten, but about one magnetic run in fifty ended in another state."}, "notes": ["A learned potential took the relaxation's first steps, and DFT finished it. No distortion of lower symmetry was looked for, except any that an order of spins or orbitals brings, so the crystal may be unstable against one.", "The values with spin–orbit coupling rest on a further run, with no atom moved. All the others leave it out.", "The hull is built from a list of measured and predicted phases of these elements, in the same method. Most of those were relaxed by a learned potential and then loosely by DFT, which in a few left the potential's cell as it was.", "In our tests the cohesive energies of 22 transition metals missed by 0.4 eV per atom on average, and a compound carries its elements' errors in proportion.", "The states at the Fermi level are averaged over about 0.1 eV.", "A label such as Rh1 counts that element's sites, in the structure's order.", "The formation energy is relative to bcc Ta, fcc Rh and grey Sn.", "Our list of phases has no other structure of this formula, so none was compared.", "r²SCAN puts grey tin, the reference for Sn, about 0.1 eV per atom too far below white tin, the metal (against the real difference in Mehl et al., arXiv:2010.07168). So a metal's formation energy can be about 0.1 eV too high for each Sn atom, as our fit to measured intermetallics also finds, with a wide scatter. That changes its energy above the hull only where elemental Sn is a competing phase."], "structure": {"cell": {"a": 3.905, "c": 11.715}, "sites": [["Ta", "1a", 0, 0, 0], ["Rh", "1c", 0.5, 0.5, 0], ["Rh", "2e", 0, 0.5, 0.5], ["Rh", "2h", 0.5, 0.5, 0.3298], ["Rh", "4i", 0, 0.5, 0.1602], ["Sn", "2g", 0, 0, 0.3339]], "relaxed_in": "r²SCAN", "before_relaxation": {"source": "a guess, made by putting other elements into another crystal's structure, and relaxing or resizing it with learned potentials", "space_group": "P4/mmm", "cell": {"a": 3.889, "c": 11.779}, "sites": [["Ta", "1a", 0, 0, 0], ["Rh", "1c", 0.5, 0.5, 0], ["Rh", "2e", 0, 0.5, 0.5], ["Rh", "2h", 0.5, 0.5, 0.3307], ["Rh", "4i", 0, 0.5, 0.161], ["Sn", "2g", 0, 0, 0.3337]]}}, "values": {"formation_energy_eV_per_atom": -0.408, "energy_above_hull_meV_per_atom": 14, "cohesive_energy_eV_per_atom": 5.69, "band_gap_eV": 0.0, "states_at_fermi_level_per_eV_per_atom": 0.66, "unenhanced_sommerfeld_coefficient_mJ_per_K2_per_mol_of_atoms": 1.55, "density_g_per_cm3": 12.5, "volume_Å3_per_atom": 14.89, "magnetic_order": "none", "formation_energy_with_spin_orbit_eV_per_atom": -0.404, "band_gap_with_spin_orbit_eV": 0.0, "states_at_fermi_level_with_spin_orbit_per_eV_per_atom": 0.68, "dimensions_of_bonding": 3, "is_polar": false, "nearest_neighbours_Å": {"Rh–Rh": 2.71, "Ta–Rh": 2.71, "Rh–Sn": 2.76}, "neighbours": {"Ta": "12 Rh (8 at 2.71 and 4 at 2.76 Å) [cuboctahedron]", "Rh1": "8 Rh at 2.71 Å and 4 Ta at 2.76 Å [cuboctahedron]", "Rh2": "4 Sn at 2.76 Å and 8 Rh (4 at 2.76 and 4 at 2.79 Å) [cuboctahedron]", "Rh3": "4 Sn at 2.76 Å and 8 Rh at 2.79 Å [cuboctahedron]", "Rh4": "2 Ta at 2.71 Å, 8 Rh (2 at 2.71, 4 at 2.76 and 2 at 2.79 Å) and 2 Sn at 2.82 Å [cuboctahedron]", "Sn": "12 Rh (8 at 2.76 and 4 at 2.82 Å) [cuboctahedron]"}, "shortest_distances_of_other_pairs_Å": {"Sn–Sn": 3.89, "Ta–Ta": 3.9, "Ta–Sn": 3.91}, "lowest_mixture_of_other_formulas": [{"formula": "TaRh6Sn", "space_group": "P4/mmm", "share_of_atoms": 0.667, "formation_energy_eV_per_atom": -0.487, "structure_is_by_analogy": true}, {"formula": "Rh3Sn", "space_group": "I4/mmm", "share_of_atoms": 0.333, "formation_energy_eV_per_atom": -0.289, "structure_is_from": "our own calculations"}], "energy_above_that_mixture_meV_per_atom": 14}, "notes_on_the_results": {"notes": ["The relaxed crystal is itself among the listed phases, one built by analogy with a form of TaPd₉Sn₂.", "No lower state came from starting with parallel spins."]}, "run_times": {"relaxation_and_ground_state": ["The learned potential PET-MAD, first guess at the structure, which DFT may not use (12 atoms): 14 s on 4 vCPUs (AMD EPYC).", "r²SCAN single point, 5 runs (12 atoms): from 10 s (243 k-points, light settings) to 22 s (486 k-points) on 4 vCPUs (AMD EPYC), summing to 77 s.", "r²SCAN relaxation (12 atoms, 196 k-points, 5 steps): 10 s on 16 vCPUs (AMD EPYC).", "r²SCAN single point with band energies (12 atoms, 256 k-points, bands at 126 k-points): 13 s on 16 vCPUs (AMD EPYC).", "r²SCAN single point with density of states (12 atoms, 128 k-points, 1,024-point k-mesh for the density of states): 25 s on 4 vCPUs (AMD EPYC).", "r²SCAN+SOC single point with density of states (12 atoms, 128 k-points, 1,024-point k-mesh for the density of states): 27 s on 16 vCPUs (AMD EPYC).", "Together these used 21 vCPU-minutes."]}}